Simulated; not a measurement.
{"subject": "A step of wet etching: the Si–O bond of Si(OH)₃–OB(OH)₂, attacked in water by H₃O⁺ (hydrolysis), with 3 further water molecules", "context": "The cluster is a free molecule that stands for one site of borosilicate glass, with no lattice to hold it. The etchant is met in acid baths. Clusters and etchants are crossed systematically, so this needn't be a workable etch, and one step's rate isn't a film's etch rate.", "cluster_smiles": "OB(O)[O:2][Si:1](O)(O)O", "etchant_smiles": "[OH3+:3]", "numbered_atoms": "1 is the centre, 2 leaves it, and 3 or an atom like it attacks. Protons on N, O, S and halogens are free to move, so the names are of the starting forms.", "total_charge": 1, "method": {"search": "A learned potential (OrbMol-v2), with a correction for the solvent that we fitted to DFT, searched at random for the complexes, intermediates and saddles, with protons passing directly or by way of the other molecules. It kept only paths on which the named etchant breaks the named bond, though a water may bind the centre too, and which leave the cluster's other bonds whole. So an attack by another of the molecules, on another bond or on a capping group may be faster. Most of that search ran on a quicker network that we taught to copy the potential, which then refined the lowest. All structures are closed shells, so no path by way of radicals, or of the solid's own electrons and holes, was searched.", "structures_and_vibrations": "B3LYP-D4 in PySCF, in a C-PCM continuum of water with SMD's radii (but at least 2 Å for metals), then converged the lowest candidates, followed each saddle downhill to both its ends by relaxations in short steps, and gave the vibrations, by differences of its forces. Its basis is def2-SVP on H to F, and def2-TZVP on heavier atoms without the main groups' f functions, with diffuse functions on N, chalcogens and halogens. Every structure, vibration and energy here is from DFT or beyond. ", "energies": "Final energies are single points by PySCF, in the def2-TZVPD basis with density fitting, in SMD's continuum of water at 25 °C, with SMD18's radii for Br and I and at least 2 Å for each metal. Elements past Kr have def2's scalar-relativistic core potentials, and there is no other relativity, no spin–orbit coupling and no counterpoise correction. The second continuum is C-PCM, with 1.2 times the van der Waals radii (1.32 Å for H, and at least 2.4 Å for metals) and no surface tensions. The values in a vacuum are on the same structures. There most ions with two or more negative charges don't bind their last electrons, which only the basis holds in. CCSD(T) is a composite estimate of its basis limit in a vacuum, with ωB97M-V's solvation energy added: Hartree–Fock in quadruple zeta, MP2's correlation extrapolated from triple and quadruple zeta (both by PySCF), and Psi4's DLPNO-CCSD(T) less its local MP2 in triple zeta, with its normal cut-offs, but for a tight one on pairs and looser ones on triples. The bases are jun-cc-pV(n+d)Z for H, B to F and Al to Cl, cc-pwCVnZ for the d block, and aug-cc-pwCVnZ less its highest diffuse shell for the heavier p block, with core potentials from Cu on. The d block's outer cores and the heavier p block's d shells are correlated, and other cores are frozen. On 14 small reactions of ours, the local approximation was 0.014 eV (0.6% of their mean size) from canonical CCSD(T) on average, and at most 0.04 eV (3%), and bound every complex a little too weakly.", "charges_and_bond_orders": "Charges, Wiberg's bond orders (both in intrinsic atomic orbitals) and frontier levels are ωB97M-V's in SMD. Atoms are numbered by their lines in that point's own structure, and angles are in degrees.", "free_energies": "A free energy adds to each method's energy the zero-point and thermal terms of a rigid rotor and harmonic oscillator, with Grimme's free-rotor entropy for soft modes, at 1 mol/L. Each state is the lowest arrangement that was found for it, with no symmetry number or entropy of conformers, so values are for one bond. Changes of conformer and of hydrogen bonds, the moves of protons away from an intermediate's centre or within the reactants' and products' complexes, and a metal's uptake of water are all taken to be fast.", "barriers_and_rates": "The barrier is the largest rise in free energy along the path, from the separate reactants, their complex, or any intermediate that is reached before that rise's top. B3LYP-D4, with estimated thermal terms, judges which minima off the path are so reached. But where such a minimum seemed deep enough to raise the barrier, and its way in lay within about 30 kJ/mol of that top, ωB97M-V at 25 °C settles it for all methods. Every method's barrier is along the path that is lowest by ωB97M-V, which needn't be its own lowest. Rates are Eyring's, with no tunnelling or recrossing. The continuum is that of pure water at 25 °C at every temperature, which is a rough stand-in for a hot or concentrated bath, and its own entropy is counted in the energy. Bringing molecules together costs a gas's entropy here, so a barrier from the separate reactants probably grows too fast with temperature, by roughly 15 kJ/mol in 100 K, and these rates give no reliable activation energy."}, "known_errors": "These calculations missed their check against measurements, in every method. On 31 measured rates of molecules in water, ωB97M-V's barriers are 13 kJ/mol (17%) off on average, which is over a hundredfold in rate. It orders 49 of 53 clearly different pairs of molecules' rates rightly, but its differences are about as far off as the measured ones are large. Against 19 etch rates of Si, Ge and their compounds, each taken as one site's barrier, it's 27 kJ/mol (30%) off, and orders only 16 of 21 clear pairs rightly, so it doesn't predict selectivities. Its 22 activation energies are 30 kJ/mol (51%) too low on average. No molecule tested an oxidation, fluoride's attack on Si, or any bond of Si or Ge but Si–O, and nothing tested HfO₂, ZrO₂, a low-k film or any III–V compound but AlN. For Si–O bonds, ωB97M-V's barriers are 13 kJ/mol (19%) too high on average for four methylsiloxanes with H₃O⁺ and OH⁻, but 30 (30%) too low against six etch rates of silica. H₃O⁺ has to stay beside the bond, and one of its own few waters attacks, so its barrier is probably higher than in a bath. Water's own path also runs in such a bath, so a barrier above water's doesn't mean that this etchant slows the step. In our own tests, three new searches in place of the one, with an earlier and less thorough way of following them up, moved 102 barriers by 4 kJ/mol (6%) on average, 13 of them by over 10, and by at most 26. Converging and vibrating the structures again in a triple-zeta basis on every atom moved 21 smaller cases' barriers by 1.2 kJ/mol (1.4%) on average, and by at most 4. The forces leave out the grid's response. Adding it, on a finer grid, moved 34 structures' free energies by 0.3 kJ/mol on average (0.4% of a typical barrier), and by at most 3.", "separate_reactants": {"about": "The zero of every level is the cluster alone at 1 mol/L, and the etchant together with its waters at 1 mol/L, each in the continuum.", "cluster": {"centre": "Si5", "centre's_charge": 1.98, "centre's_neighbours": [{"atoms": "Si5–O4", "group": "O(B), which leaves", "length_ang": 1.634, "bond_order": 0.67, "charge": -0.89, "hydrogen_bonds_accepted": 0}, {"atoms": "Si5–O6", "group": "OH", "length_ang": 1.635, "bond_order": 0.75, "charge": -0.91, "hydrogen_bonds_accepted": 0, "angle_from_the_leaving_atom": 105}, {"atoms": "Si5–O7", "group": "OH", "length_ang": 1.631, "bond_order": 0.76, "charge": -0.91, "hydrogen_bonds_accepted": 0, "angle_from_the_leaving_atom": 113}, {"atoms": "Si5–O8", "group": "OH", "length_ang": 1.629, "bond_order": 0.76, "charge": -0.91, "hydrogen_bonds_accepted": 0, "angle_from_the_leaving_atom": 109}], "highest_filled_eV": -11.565, "lowest_empty_eV": 0.49}, "etchant_with_its_waters": {"molecules": "H₃O⁺ + 3 H₂O", "highest_filled_eV": -12.24, "imaginary_modes_counted_as_real_per_cm": ["30i"]}}, "mechanism": "associative: the centre takes a new group, and the bond breaks afterwards", "lowest_path_found": [{"point": "the reactants' complex", "molecules": "BSiH₅O₆ + H₃O⁺ + 3 H₂O", "energy_without_thermal_terms_by_ωB97M-V_kJ_per_mol": -40.6, "centre": "Si5", "centre's_charge": 1.97, "centre's_neighbours": [{"atoms": "Si5–O4", "group": "O(B), which leaves", "length_ang": 1.61, "bond_order": 0.7, "charge": -0.87, "hydrogen_bonds_accepted": 0}, {"atoms": "Si5–O6", "group": "OH", "length_ang": 1.639, "bond_order": 0.73, "charge": -0.89, "hydrogen_bonds_accepted": 1, "angle_from_the_leaving_atom": 107}, {"atoms": "Si5–O7", "group": "OH", "length_ang": 1.621, "bond_order": 0.79, "charge": -0.92, "hydrogen_bonds_accepted": 0, "angle_from_the_leaving_atom": 114}, {"atoms": "Si5–O8", "group": "OH", "length_ang": 1.645, "bond_order": 0.72, "charge": -0.88, "hydrogen_bonds_accepted": 1, "angle_from_the_leaving_atom": 103}]}, {"point": "saddle 1", "what": "Between the two ends of its descents, Si5–O10 forms and H19 moves from O11 to O4.", "unstable_mode_per_cm": "554i", "that_mode_mostly_changes": ["O11–H19", "O4–H19"], "free_energy_at_25_C_kJ_per_mol": {"ωB97M-V": 82.2, "PBE0-D3(BJ)": 83.6, "r²SCAN-D4": 76.7, "LC-ωPBE-D3(BJ)": 85.7, "ωB97M-V in C-PCM": 83.2}, "energy_without_thermal_terms_by_ωB97M-V_kJ_per_mol": 15.2, "centre": "Si5", "centre's_charge": 1.9, "centre's_neighbours": [{"atoms": "Si5–O4", "group": "OH(B), which leaves", "length_ang": 1.817, "bond_order": 0.46, "charge": -0.76, "hydrogen_bonds_accepted": 0}, {"atoms": "Si5–O6", "group": "OH", "length_ang": 1.645, "bond_order": 0.75, "charge": -0.92, "hydrogen_bonds_accepted": 0, "angle_from_the_leaving_atom": 91}, {"atoms": "Si5–O7", "group": "OH", "length_ang": 1.66, "bond_order": 0.7, "charge": -0.88, "hydrogen_bonds_accepted": 1, "angle_from_the_leaving_atom": 91}, {"atoms": "Si5–O8", "group": "OH", "length_ang": 1.638, "bond_order": 0.76, "charge": -0.92, "hydrogen_bonds_accepted": 0, "angle_from_the_leaving_atom": 94}, {"atoms": "Si5–O10", "group": "OH₂", "length_ang": 1.97, "bond_order": 0.36, "charge": -0.69, "hydrogen_bonds_accepted": 0, "angle_from_the_leaving_atom": 179}], "other_changing_bonds": [{"atoms": "O4–H19", "length_ang": 1.19, "bond_order": 0.42}, {"atoms": "O11–H19", "length_ang": 1.229, "bond_order": 0.4}]}, {"point": "intermediate 1", "what": "an adduct", "molecules": "BSiH₈O₇⁺ + 3 H₂O", "free_energy_at_25_C_kJ_per_mol": {"ωB97M-V": 68.5, "PBE0-D3(BJ)": 69.8, "r²SCAN-D4": 66.2, "LC-ωPBE-D3(BJ)": 69.1, "ωB97M-V in C-PCM": 65.3}, "energy_without_thermal_terms_by_ωB97M-V_kJ_per_mol": 6.5, "centre": "Si5", "centre's_charge": 1.91, "centre's_neighbours": [{"atoms": "Si5–O4", "group": "OH(B), which leaves", "length_ang": 2.018, "bond_order": 0.32, "charge": -0.7, "hydrogen_bonds_accepted": 0}, {"atoms": "Si5–O6", "group": "OH", "length_ang": 1.643, "bond_order": 0.75, "charge": -0.91, "hydrogen_bonds_accepted": 0, "angle_from_the_leaving_atom": 88}, {"atoms": "Si5–O7", "group": "OH", "length_ang": 1.655, "bond_order": 0.7, "charge": -0.88, "hydrogen_bonds_accepted": 1, "angle_from_the_leaving_atom": 86}, {"atoms": "Si5–O8", "group": "OH", "length_ang": 1.643, "bond_order": 0.75, "charge": -0.91, "hydrogen_bonds_accepted": 0, "angle_from_the_leaving_atom": 88}, {"atoms": "Si5–O10", "group": "OH₂", "length_ang": 1.778, "bond_order": 0.49, "charge": -0.72, "hydrogen_bonds_accepted": 0, "angle_from_the_leaving_atom": 178}], "imaginary_modes_counted_as_real_per_cm": ["31i"]}, {"point": "saddle 2", "what": "Between the two ends of its descents, Si5–O4 breaks and H21 moves from O10 to O12.", "unstable_mode_per_cm": "567i", "that_mode_mostly_changes": ["O10–H21", "O12–H21"], "free_energy_at_25_C_kJ_per_mol": {"ωB97M-V": 82.6, "PBE0-D3(BJ)": 82.1, "r²SCAN-D4": 74.3, "LC-ωPBE-D3(BJ)": 85.4, "ωB97M-V in C-PCM": 82.7}, "energy_without_thermal_terms_by_ωB97M-V_kJ_per_mol": 9.9, "centre": "Si5", "centre's_charge": 1.9, "centre's_neighbours": [{"atoms": "Si5–O4", "group": "OH(B), which leaves", "length_ang": 2.051, "bond_order": 0.3, "charge": -0.7, "hydrogen_bonds_accepted": 0}, {"atoms": "Si5–O6", "group": "OH", "length_ang": 1.642, "bond_order": 0.75, "charge": -0.9, "hydrogen_bonds_accepted": 0, "angle_from_the_leaving_atom": 87}, {"atoms": "Si5–O7", "group": "OH", "length_ang": 1.646, "bond_order": 0.73, "charge": -0.87, "hydrogen_bonds_accepted": 1, "angle_from_the_leaving_atom": 86}, {"atoms": "Si5–O8", "group": "OH", "length_ang": 1.658, "bond_order": 0.71, "charge": -0.89, "hydrogen_bonds_accepted": 1, "angle_from_the_leaving_atom": 86}, {"atoms": "Si5–O10", "group": "OH", "length_ang": 1.764, "bond_order": 0.53, "charge": -0.77, "hydrogen_bonds_accepted": 1, "angle_from_the_leaving_atom": 175}], "other_changing_bonds": [{"atoms": "O10–H21", "length_ang": 1.219, "bond_order": 0.41}, {"atoms": "O12–H21", "length_ang": 1.204, "bond_order": 0.42}]}, {"point": "the products' complex", "molecules": "SiH₄O₄ + BH₃O₃ + H₃O⁺ + 2 H₂O", "energy_without_thermal_terms_by_ωB97M-V_kJ_per_mol": -37.3, "centre": "Si5", "centre's_charge": 1.97, "centre's_neighbours": [{"atoms": "Si5–O4", "group": "OH(B), which leaves", "length_ang": 3.78, "bond_order": 0, "charge": -0.73, "hydrogen_bonds_accepted": 1}, {"atoms": "Si5–O6", "group": "OH", "length_ang": 1.628, "bond_order": 0.78, "charge": -0.91, "hydrogen_bonds_accepted": 0}, {"atoms": "Si5–O7", "group": "OH", "length_ang": 1.634, "bond_order": 0.73, "charge": -0.89, "hydrogen_bonds_accepted": 1}, {"atoms": "Si5–O8", "group": "OH", "length_ang": 1.641, "bond_order": 0.72, "charge": -0.88, "hydrogen_bonds_accepted": 1}, {"atoms": "Si5–O11", "group": "OH", "length_ang": 1.632, "bond_order": 0.74, "charge": -0.9, "hydrogen_bonds_accepted": 1}]}], "barrier": {"range_over_the_methods_kJ_per_mol": 9.0, "that_range_as_percent_of_ωB97M-V's_barrier": 11, "by_ωB97M-V_it_runs": "from the separate reactants to saddle 2", "its_parts_by_ωB97M-V_kJ_per_mol": {"energy_in_a_vacuum": -40.7, "the_continuum": 50.5, "zero_point_energy": 10.6, "thermal_enthalpy": -7.1, "minus_T_times_entropy": 69.2}, "the_same_rise_by_the_structures'_B3LYP-D4_kJ_per_mol": 90.0}, "rates": [{"celsius": 25, "barrier_by_ωB97M-V_kJ_per_mol": 82.6, "log10_of_the_rate_per_second_with_1_mol_per_L_of_etchant": {"ωB97M-V": -1.7, "PBE0-D3(BJ)": -1.9, "r²SCAN-D4": -0.6, "LC-ωPBE-D3(BJ)": -2.2, "ωB97M-V in C-PCM": -1.8}, "log10_of_the_dilute_rate_constant_from_the_separate_reactants_by_ωB97M-V_L_per_mol_s": -1.7}, {"celsius": 80, "barrier_by_ωB97M-V_kJ_per_mol": 94.7, "log10_of_the_rate_per_second_with_1_mol_per_L_of_etchant": {"ωB97M-V": -1.1, "PBE0-D3(BJ)": -1.2, "r²SCAN-D4": -0.1, "LC-ωPBE-D3(BJ)": -1.6, "ωB97M-V in C-PCM": -1.2}}, {"celsius": 160, "barrier_by_ωB97M-V_kJ_per_mol": 112.3, "log10_of_the_rate_per_second_with_1_mol_per_L_of_etchant": {"ωB97M-V": -0.6, "PBE0-D3(BJ)": -0.5, "r²SCAN-D4": 0.4, "LC-ωPBE-D3(BJ)": -0.9, "ωB97M-V in C-PCM": -0.6}}], "net_reaction": {"about": "That bond's reaction with the neutral reagent, between separate molecules in the continuum with no explicit water, each at 1 mol/L but for water, which is pure. Against eight measured equilibria, ωB97M-V's net reactions are 28 kJ/mol (109%) too favourable for the four in which HF replaces a borate's OH, and 6 (47%) off on average for the rest.", "smiles": "O + OB(O)O[Si](O)(O)O >> OB(O)O + O[Si](O)(O)O", "free_energy_at_25_C_kJ_per_mol": {"ωB97M-V": -10.5, "PBE0-D3(BJ)": -11.5, "r²SCAN-D4": -11.2, "LC-ωPBE-D3(BJ)": -10.7, "CCSD(T)": -9.6, "ωB97M-V in C-PCM": -9.5}, "energy_without_thermal_terms_by_ωB97M-V_kJ_per_mol": 4.2}, "other_saddles_or_held_points": {"about": "These are the structures' own B3LYP-D4 energies, with no thermal terms, above the reactants' complex. None is on the paths above.", "list": [{"between": ["the reactants' complex", "an adduct"], "is_a_saddle": true, "energy_kJ_per_mol": 58.9, "changing_bonds_ang": ["Si–O 2.24"]}, {"between": ["intermediate 1", "an adduct"], "is_a_saddle": true, "energy_kJ_per_mol": 74.4, "changing_bonds_ang": ["O–H 1.21", "O–H 1.22"]}]}, "starts_in_the_search": 7859, "series": ["Si(OH)₃ bound to a glass's dopant through O, in which what changes is the group that leaves", "Si(OH)₃–OB(OH)₂ with each etchant"], "structures_ang": {"the separate cluster": ["O 2.422 1.452 0.560", "B 1.533 0.458 0.258", "O 1.956 -0.838 0.142", "O 0.203 0.745 0.060", "Si -1.135 -0.137 -0.262", "O -1.400 -1.011 1.094", "O -0.992 -1.056 -1.603", "O -2.360 0.864 -0.652", "H 2.009 2.328 0.617", "H 2.907 -0.954 0.293", "H -2.158 -1.614 1.121", "H -0.351 -1.783 -1.606", "H -2.633 1.546 -0.021"], "the reactants' complex": ["O 1.894 1.005 1.192", "B 1.631 0.994 -0.166", "O 2.286 1.837 -0.998", "O 0.706 0.074 -0.582", "Si -0.761 -0.286 -1.142", "O -0.743 -0.004 -2.756", "O -1.947 0.610 -0.496", "O -0.911 -1.886 -0.790", "O 1.418 1.607 -3.539", "O 0.146 -2.674 1.636", "O 0.276 -0.390 2.710", "O -2.117 0.577 2.238", "H 2.559 1.647 1.484", "H 2.009 1.756 -1.951", "H -1.570 0.048 -3.259", "H -2.076 0.599 0.484", "H -1.725 -2.353 -1.036", "H 0.929 0.168 2.182", "H 0.641 1.019 -3.412", "H 2.023 1.106 -4.109", "H -0.203 -2.501 0.730", "H 1.014 -3.089 1.510", "H 0.260 -1.343 2.282", "H -0.643 0.009 2.572", "H -2.820 0.010 2.598", "H -2.278 1.458 2.618"], "saddle 1": ["O -2.510 2.098 1.187", "B -1.442 1.920 0.354", "O -1.077 2.859 -0.555", "O -0.747 0.716 0.503", "Si 0.506 -0.116 -0.515", "O -0.658 -0.998 -1.271", "O 0.987 1.328 -1.175", "O 1.334 -0.714 0.766", "O 0.538 -2.003 -3.669", "O 1.843 -1.063 -1.609", "O -1.603 -0.657 2.299", "O 0.729 -0.349 3.494", "H -2.952 2.951 1.062", "H -0.259 2.570 -1.020", "H -0.428 -1.508 -2.070", "H 1.608 1.312 -1.918", "H 1.106 -0.453 1.682", "H 0.398 -1.502 -4.488", "H -1.213 0.044 1.368", "H 0.699 -2.920 -3.946", "H 1.565 -1.381 -2.515", "H 2.766 -0.764 -1.636", "H -0.845 -0.603 2.947", "H -2.371 -0.232 2.718", "H 1.142 -1.028 4.052", "H 0.884 0.492 3.953"], "intermediate 1": ["O -2.742 2.215 2.088", "B -1.798 2.020 1.125", "O -1.342 3.013 0.325", "O -1.304 0.714 0.994", "Si 0.124 -0.170 -0.125", "O -1.013 -1.244 -0.629", "O 0.234 1.285 -0.905", "O 0.985 -0.407 1.254", "O 1.021 -1.716 -3.511", "O 1.374 -1.013 -1.067", "O -2.359 -0.995 2.604", "O 3.887 -0.681 -0.661", "H -3.054 3.132 2.140", "H -0.675 2.650 -0.302", "H -1.941 -1.038 -0.451", "H 0.902 1.369 -1.602", "H 0.675 0.034 2.058", "H 0.633 -1.004 -4.046", "H -1.727 0.055 1.652", "H 0.396 -2.456 -3.591", "H 1.214 -1.285 -2.038", "H 2.368 -0.866 -0.890", "H -2.038 -1.893 2.420", "H -2.119 -0.828 3.530", "H 4.181 -1.141 0.143", "H 4.118 0.251 -0.514"], "saddle 2": ["O -1.687 1.620 3.164", "B -0.840 1.924 2.141", "O -0.301 3.157 1.968", "O -0.535 0.895 1.247", "Si 0.565 0.729 -0.476", "O -0.850 0.388 -1.236", "O 1.021 2.288 -0.205", "O 1.402 -0.457 0.325", "O -1.555 -1.482 1.490", "O 1.430 0.452 -1.988", "O 0.145 -2.767 -0.647", "O 0.873 -1.684 -2.982", "H -1.863 2.368 3.754", "H 0.281 3.162 1.176", "H -1.669 0.431 -0.722", "H 1.506 2.749 -0.907", "H 1.317 -0.489 1.290", "H -2.514 -1.506 1.345", "H -0.986 0.002 1.432", "H -1.175 -2.038 0.780", "H 1.159 -0.603 -2.537", "H 2.397 0.538 -1.960", "H 0.438 -3.673 -0.461", "H 0.775 -2.180 -0.175", "H 0.133 -1.592 -3.608", "H 0.537 -2.230 -2.209"], "the products' complex": ["O 2.533 -1.733 2.255", "B 1.279 -1.375 1.859", "O 0.545 -0.487 2.617", "O 0.735 -1.864 0.694", "Si -1.953 0.735 0.137", "O -3.404 1.258 0.657", "O -1.836 1.187 -1.430", "O -1.771 -0.894 0.209", "O 1.681 -0.546 -1.457", "O -0.277 -0.408 -3.070", "O -0.701 1.331 0.998", "O 1.660 1.773 -0.418", "H 2.961 -2.371 1.665", "H 0.995 -0.186 3.422", "H -3.619 1.228 1.602", "H -2.206 2.030 -1.735", "H -2.445 -1.487 -0.156", "H 1.391 -1.145 -0.713", "H 0.903 -0.513 -2.146", "H 1.736 0.403 -1.039", "H -0.893 0.217 -2.621", "H -0.040 0.013 -3.912", "H -0.300 0.757 1.697", "H -0.206 -1.598 0.549", "H 2.387 1.933 0.205", "H 0.843 1.740 0.131"]}, "run_times": ["search by a learned potential (OrbMol-v2) plus a model of solvation (26 atoms): 858 s on 32 vCPUs (AMD EPYC).", "convergence of saddles, with the descents to their ends, by B3LYP-D4 in C-PCM water, in PySCF, 5 runs (26 atoms): 473 to 803 s each on 8 vCPUs (AMD EPYC, Intel Xeon).", "relaxation of the lowest candidates by B3LYP-D4 in C-PCM water, in PySCF, 4 runs (26 atoms): 289 to 569 s each on 8 vCPUs (AMD EPYC, Intel Xeon).", "vibrations by B3LYP-D4 in C-PCM water, in PySCF, 7 runs (13 to 26 atoms): 165 to 1,435 s each on 16 vCPUs (AMD EPYC).", "search by a learned potential (OrbMol-v2) plus a model of solvation, 2 runs (13 atoms): 172 to 310 s each on 16 vCPUs (AMD EPYC).", "relaxation of the lowest candidates by B3LYP-D4 in C-PCM water, in PySCF, 5 runs (3 to 13 atoms): 17 to 233 s each on 4 vCPUs (AMD EPYC).", "vibrations by B3LYP-D4 in C-PCM water, in PySCF, 4 runs (3 to 13 atoms): 7 to 149 s each on 4 vCPUs (AMD EPYC, Intel Xeon).", "search by a learned potential (OrbMol-v2) plus a model of solvation, 3 runs (3 to 9 atoms): 10 to 208 s each on 4 vCPUs (AMD EPYC).", "def2-TZVPD single points in PySCF, in four functionals in SMD water, and in ωB97M-V also in C-PCM and a vacuum, 10 runs (3 to 26 atoms): 18 to 1,078 s each on 4 vCPUs (AMD EPYC, Intel Xeon)."]}